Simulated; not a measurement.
{"formula": "SrHgPaBr6", "space_group": "P-31c", "property": "electric field gradients and quadrupole couplings", "method": {"name": "r²SCAN+rVV10", "program": "dft", "known_error": "These runs use the DFT code's usual PAW data, as the ground state did."}, "notes": ["The gradients are for atoms at rest. Vzz is the tensor's principal value of largest size. A coupling is the size of eQVzz/h, for the isotope's tabulated quadrupole moment Q (Stone, IAEA, INDC(NDS)-0833, 2021).", "Spin–orbit coupling is left out, which can move the gradients at and beside Hg and Pa. In our tests it moved some heavy elements' by next to nothing, and Bi's in Bi₂Se₃ by over half.", "We haven't compared a gradient at Hg with measurement, so the known error doesn't cover it.", "The gradients are those of the magnetic state, whose order, uneven filling of the orbitals or slight distortion can give a site a gradient or an asymmetry that the structure's symmetry forbids. Where it makes a site's atoms differ, the largest is given. An NQR line leaves out the hyperfine field of that order, which would split it.", "The remaining notes are on the crystal's structure and ground state.", "Few compounds of Pa have been made, so a missing competing phase is likelier than usual.", "A partly filled 5f shell has several states in r²SCAN, and a calculation can end in one that is up to 0.1 eV per atom above the lowest, with another gap and another ranking of the magnetic orders.", "r²SCAN puts the filled 5f levels of protactinium too high and the empty ones too low, so the real gap may be much wider than r²SCAN's, as it was by 1.5 to 2 eV in our tests of three dioxides.", "With spin–orbit coupling a gap in r²SCAN+rVV10 is usually too narrow, so it needn't be nearer the real one than the gap without.", "r²SCAN+rVV10 can choose the wrong magnetic order, or give one to a crystal that really has none."], "caution": "The crystal's structure or ground state is in some doubt; see the notes after the results.", "values": {"sites": {"Sr": {"Vzz_1e21_V_per_m2": 1.02, "asymmetry": 0.0, "isotope": "87Sr", "quadrupole_coupling_size_MHz": 7.53, "highest_NQR_line_MHz": 1.26}, "Hg": {"Vzz_1e21_V_per_m2": 0.54, "asymmetry": 0.0, "Vzz_axis": "along c", "isotope": "201Hg", "quadrupole_coupling_size_MHz": 5.09, "highest_NQR_line_MHz": 2.54}, "Pa": {"Vzz_1e21_V_per_m2": null}, "Br": {"Vzz_1e21_V_per_m2": 6.42, "asymmetry": 0.77, "isotope": "79Br", "quadrupole_coupling_size_MHz": 47.9, "highest_NQR_line_MHz": 26.2}}}, "structure": {"cell": {"a": 7.751, "c": 13.992}, "sites": [["Sr", "2c", "1/3", "2/3", 0.25], ["Hg", "2b", 0, 0, 0], ["Pa", "2d", "2/3", "1/3", 0.25], ["Br", "12i", 0.0231, 0.3948, 0.6313]], "relaxed_in": "r²SCAN+rVV10", "starting_structure": "a calculated one from the Alexandria database"}, "ground_state": {"method": "r²SCAN+rVV10", "program": "dft", "energy_above_hull_meV_per_atom": 103, "magnetic_order": "ferromagnetic", "kind_of_order_is_decided_in_this_method": false}, "notes_on_the_results": {"notes": ["In 10²¹ V/m², Vzz comes out as −2.89 (asymmetry 0.00) at Pa. That isn't given as a value, since the f shell may be partly filled, and this calculation can't be relied on for which of its orbitals are filled.", "The remaining notes are on the crystal's structure and ground state.", "The crystal's relaxation moved far from the starting structure.", "The crystal's strongest bonds, judged by their lengths, formed layers before its relaxation, and now form a three-dimensional network.", "The ground state's moments on protactinium are the spins alone, without the orbital moments that spin–orbit coupling brings. The real moments on protactinium, and their order, may be quite different, or they may vanish.", "The magnetic order is undecided, since the lowest states are too close to rank with confidence. The spins lie 7.8 Å or more apart and hardly couple, so they would be paramagnetic at all but the lowest temperatures."]}, "run_times": {"this_property": ["r²SCAN+rVV10 single point with electric field gradients (18 atoms, 75 k-points, spin-polarised): 73 s on 4 vCPUs (Intel Xeon)."]}}